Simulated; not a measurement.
{"formula": "RhP2", "space_group": "Pnnm", "property": "electric field gradients and quadrupole couplings", "method": {"name": "r²SCAN", "program": "dft", "known_error": "In our tests on 74 crystals, 83 quadrupole couplings of various elements lay typically 10% from the measured ones, and within 25% four times in five, though small ones can be far off."}, "notes": ["The gradients are for atoms at rest. Vzz is the tensor's principal value of largest size."], "caution": "Some of these results are doubtful; see the notes after them.", "structure": {"cell": {"a": 4.862, "b": 5.808, "c": 3.24}, "sites": [["Rh", "2a", 0, 0, 0], ["P", "4g", 0.1733, 0.3775, 0]], "relaxed_in": "r²SCAN", "starting_structure": "a calculated one from the Alexandria database"}, "values": {"sites": {"Rh": {"Vzz_1e21_V_per_m2": 9.95, "asymmetry": 0.61}, "P": {"Vzz_1e21_V_per_m2": -5.29, "asymmetry": 0.42, "Vzz_axis": "at 84° to its shortest bond (to P)"}}}, "ground_state": {"method": "r²SCAN", "program": "dft", "energy_above_hull_meV_per_atom": 62, "magnetic_order": "none"}, "notes_on_the_results": {"notes": ["By Löwdin's projections, P's p orbital along the axis of Vzz holds 1.26 electrons, and the two across it 1.08 each on average. These counts move charge from anions to cations, so they compare only between sites with like neighbours, and to about 0.03 electron. In our tests an imbalance of under 0.2 electron followed the gradient poorly.", "At Rh, a coarser mesh of k-points may change the gradient by up to a quarter, or by 0.04 × 10²¹ V/m² where it is small.", "The remaining notes are on the crystal's structure and ground state.", "The crystal lies 62 meV per atom above another structure of this formula, one from the Materials Project in space group P2_1/c."]}, "run_times": {"this_property": ["r²SCAN single point with electric field gradients (6 atoms, 4,080 k-points): 7 s on 16 vCPUs (AMD EPYC).", "r²SCAN single point with electric field gradients (6 atoms, 2,016 k-points): 21 s on 4 vCPUs (Intel Xeon).", "r²SCAN single point (6 atoms, 924 k-points): 23 s on 4 vCPUs (Intel Xeon).", "Together these used 4.8 vCPU-minutes."]}}